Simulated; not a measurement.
{"material": "amorphous Si₆₈Nb₂₇La₅ oxide", "family": "optical oxide films and glasses", "design": {"base": "Si", "second": "Nb", "second_percent": 27, "third": "La", "third_percent": 5, "fourth": null, "fourth_percent": 0}, "nominal_atomic_percent": {"La": 1.61, "Nb": 8.68, "O": 67.85, "Si": 21.86}, "method": "One cell of this glass, which learned potentials quenched from the melt and DFT then relaxed. One cell's values scatter about the glass's. Springs kept the hot anions from pairing. So fast a quench leaves more disorder than a real glass has, and the composition may really crystallise or unmix. VASP then calculated the cells in r²SCAN+rVV10 at one k-point, without spin. A cell counts as relaxed if no force is over 0.15 eV/Å. A learned potential proposes how the ions follow a strain or a field, and directions in which it slides are pinned. That can leave one cell's modulus a fifth too high. The moduli are Voigt's averages, an upper bound. Neighbours are counted within 1.32 times the cation's usual distance to its three nearest anions, and their means are over the cations. The mean bond length averages each kind of bond's median. The formation energy is from the elements' crystals and molecules, whose runs had their own cutoff and k-meshes, with no correction. The electrons' responses are plain r²SCAN's. The spectrum is of independent electrons on a finer mesh, with the empty bands raised by HSE06's shift. Tauc's line is fitted where α is 30,000 to 200,000 per cm, and no gap is given where it ends well below the cells' lowest transitions. The index is at 633 nm, from ε∞ in a finite field, with that spectrum's dispersion.", "check_against_measurements": {"summary": "Against measurements on dense films and bulk glasses of oxides and oxynitrides, this method's mean error, and its root-mean-square error in a change, were: density 1% low and 5% (45 cases); Young's modulus 18% low and 21% (29 cases); index 1% high and 3% (34 cases); dielectric constant κ 3% low and 37% (76 cases); Tauc gap 13% low and 23% (31 cases, and 1 with no value). Over amorphous materials of all sorts, they were 1% high and 2% for 50 bond lengths, and 1% high and 13% for 53 coordination numbers. No formation energy or thermal conductivity was compared.", "properties": {"density": {"bar": "met", "least_change_taken_as_resolved": "12%"}, "Young's modulus": {"bar": "missed, with an error in a change of 21% (23% among films), against a bar of 11% and 64% for predicting no change", "least_change_taken_as_resolved": "26%"}, "refractive index": {"bar": "missed, with an error in a change of 4.1% among films, against a bar of 3.5% and 19% for predicting no change", "least_change_taken_as_resolved": "7%"}, "dielectric constant κ": {"bar": "missed, with an error in a change of 37% (45% among films), against a bar of 15% and 90% for predicting no change", "least_change_taken_as_resolved": "57%"}, "Tauc gap": {"bar": "missed, with an error in a change of 23%, against a bar of 9% and 39% for predicting no change", "least_change_taken_as_resolved": "26%"}, "mean bond length": {"bar": "missed, with an error in a change of 2.7% among films, against a bar of 2% and 22% for predicting no change", "least_change_taken_as_resolved": "4%"}, "mean coordination number": {"bar": "missed, with an error in a change of 13% (15% among films), against a bar of 10% and 69% for predicting no change", "least_change_taken_as_resolved": "17%"}}}, "atoms_in_the_cell": {"La": 2, "Nb": 8, "O": 65, "Si": 21}, "density_g_per_cm3": 2.909, "youngs_modulus_gpa": 46.432, "mean_coordination": 4.387, "mean_bond_length_angstrom": 1.798, "formation_energy_ev_per_atom": -2.943, "bulk_modulus_gpa": 24.422, "shear_modulus_gpa": 19.623, "failures": [], "structure_from_the_learned_potential": {"cubic_cell_side_angstrom": 11.479, "positions_angstrom": {"La": [[9.707, 9.27, 9.896], [7.738, 10.741, 5.996]], "Nb": [[4.072, 11.226, 7.179], [3.321, 9.258, 11.13], [6.747, 7.458, 10.05], [7.607, 3.868, 4.945], [9.571, 1.007, 9.177], [4.774, 5.304, 6.444], [0.482, 6.386, 3.314], [2.572, 3.787, 3.82]], "O": [[2.669, 8.902, 1.401], [9.544, 9.534, 7.156], [1.688, 2.384, 4.605], [9.137, 5.006, 5.348], [5.012, 9.752, 0.375], [0.37, 6.763, 1.054], [1.497, 4.76, 2.72], [8.226, 0.494, 8.133], [10.261, 5.536, 2.833], [9.303, 7.348, 1.234], [8.433, 7.131, 9.712], [4.883, 4.049, 7.827], [3.495, 1.138, 8.503], [10.8, 11.273, 8.821], [0.488, 9.181, 5.797], [6.418, 5.423, 5.805], [8.351, 2.951, 3.474], [6.338, 8.33, 8.319], [5.43, 0.204, 6.154], [6.658, 9.029, 4.863], [2.179, 7.303, 3.432], [5.868, 3.629, 3.945], [7.745, 5.291, 1.775], [6.201, 6.922, 3.162], [2.051, 9.912, 3.811], [10.857, 4.819, 7.33], [3.754, 2.99, 2.659], [5.885, 3.56, 10.353], [4.297, 8.181, 9.764], [10.256, 7.205, 6.321], [10.7, 2.162, 3.856], [5.023, 1.216, 10.862], [3.009, 11.022, 10.603], [10.853, 9.292, 0.401], [11.437, 2.345, 6.481], [11.156, 8.121, 2.972], [3.424, 4.815, 5.148], [1.778, 8.441, 10.251], [10.016, 5.01, 0.299], [7.118, 11.344, 0.96], [5.162, 4.981, 1.763], [4.34, 6.86, 7.317], [2.469, 11.111, 6.125], [9.323, 0.06, 10.919], [3.941, 9.288, 7.244], [7.725, 1.945, 11.094], [6.787, 9.204, 2.222], [11.154, 6.833, 10.106], [7.59, 2.674, 6.172], [6.203, 6.977, 0.414], [9.275, 1.228, 1.795], [0.17, 8.387, 8.212], [10.381, 2.738, 8.843], [5.071, 10.821, 8.929], [7.382, 9.195, 10.965], [8.718, 0.393, 4.305], [5.993, 2.532, 1.401], [3.461, 4.5, 9.91], [1.814, 6.209, 8.748], [1.037, 4.728, 10.815], [0.288, 0.127, 4.948], [5.803, 5.881, 9.411], [0.295, 5.647, 5.031], [1.385, 3.612, 8.42], [4.415, 8.803, 3.404]], "Si": [[4.184, 0.39, 9.778], [0.23, 1.721, 5.012], [4.727, 8.253, 8.167], [10.43, 5.649, 6.016], [6.035, 8.528, 3.502], [1.351, 10.41, 5.186], [11.373, 5.746, 11.302], [9.226, 1.586, 3.393], [11.389, 3.353, 7.754], [10.764, 8.087, 1.388], [8.387, 0.757, 0.559], [5.312, 3.524, 2.457], [5.005, 4.502, 9.421], [9.267, 5.74, 1.574], [2.858, 8.741, 3.033], [6.322, 6.123, 1.763], [6.587, 9.83, 0.766], [10.808, 8.648, 6.802], [6.141, 2.295, 11.289], [1.939, 4.729, 9.45], [0.952, 7.474, 9.278]]}}, "structure_relaxed_by_dft": {"cubic_cell_side_angstrom": 11.481, "positions_angstrom": {"La": [[9.734, 9.279, 9.897], [7.706, 10.774, 5.987]], "Nb": [[3.844, 11.035, 7.409], [3.354, 9.356, 11.068], [6.788, 7.444, 10.039], [7.637, 3.85, 4.915], [9.689, 1.009, 9.128], [4.818, 5.214, 6.426], [0.506, 6.437, 3.308], [2.544, 3.824, 3.78]], "O": [[2.703, 8.88, 1.32], [9.5, 9.555, 7.062], [1.672, 2.406, 4.559], [9.197, 4.939, 5.308], [5.045, 9.738, 0.392], [0.39, 6.838, 1.054], [1.499, 4.815, 2.668], [8.317, 0.515, 8.106], [10.298, 5.574, 2.829], [9.316, 7.387, 1.237], [8.484, 7.191, 9.636], [4.965, 3.971, 7.822], [3.406, 1.074, 8.645], [10.896, 11.257, 8.769], [0.43, 9.164, 5.689], [6.465, 5.393, 5.797], [8.328, 2.947, 3.403], [6.223, 8.359, 8.381], [5.363, 11.425, 6.613], [6.657, 9.067, 4.831], [2.219, 7.33, 3.394], [5.87, 3.596, 3.959], [7.796, 5.293, 1.803], [6.213, 6.931, 3.149], [2.073, 9.926, 3.751], [10.878, 4.844, 7.318], [3.735, 3.014, 2.643], [5.816, 3.549, 10.418], [4.242, 7.935, 9.891], [10.212, 7.199, 6.244], [10.663, 2.171, 3.875], [5.085, 1.156, 10.833], [2.83, 11.22, 11.058], [10.839, 9.356, 0.415], [11.471, 2.358, 6.477], [11.163, 8.163, 2.982], [3.449, 4.786, 5.118], [1.783, 8.671, 10.086], [10.063, 5.089, 0.27], [7.175, 11.336, 0.928], [5.207, 4.968, 1.771], [4.36, 6.713, 7.375], [2.427, 11.006, 6.147], [9.359, 0.094, 10.862], [3.739, 9.103, 7.407], [7.728, 1.976, 11.116], [6.857, 9.184, 2.19], [11.211, 6.965, 10.112], [7.614, 2.627, 6.123], [6.289, 6.948, 0.399], [9.322, 1.216, 1.765], [0.114, 8.41, 8.122], [10.49, 2.751, 8.86], [4.431, 10.474, 9.369], [7.416, 9.201, 10.938], [8.677, 0.396, 4.262], [5.972, 2.486, 1.429], [3.503, 4.624, 9.838], [1.821, 6.32, 8.703], [1.073, 4.83, 10.761], [0.315, 0.144, 4.914], [5.945, 5.826, 9.378], [0.346, 5.656, 5.021], [1.455, 3.7, 8.363], [4.448, 8.846, 3.335]], "Si": [[3.923, 0.406, 10.032], [0.231, 1.739, 4.997], [4.618, 8.095, 8.292], [10.462, 5.642, 5.979], [6.061, 8.544, 3.464], [1.33, 10.384, 5.118], [11.417, 5.84, 11.281], [9.213, 1.585, 3.359], [11.45, 3.391, 7.739], [10.768, 8.148, 1.401], [8.426, 0.772, 0.521], [5.308, 3.508, 2.47], [5.056, 4.498, 9.397], [9.305, 5.775, 1.569], [2.892, 8.761, 2.953], [6.365, 6.112, 1.761], [6.621, 9.826, 0.745], [10.757, 8.65, 6.715], [6.137, 2.275, 11.317], [1.977, 4.839, 9.396], [0.97, 7.599, 9.213]]}}, "run_times": ["melt and quench on the learned potential PET-MAD-S 1.6 (with VASP's single points, to correct its pressure), 6 runs (96 to 100 atoms): 4,850 to 5,564 s each on 4 vCPUs (AMD EPYC, Intel Xeon).", "r²SCAN+rVV10 relaxation in VASP, 6 runs (96 to 100 atoms): 460 to 1,530 s each on 16 vCPUs (AMD EPYC, Intel Xeon).", "r²SCAN response to a field in VASP, 4 runs (96 to 100 atoms): 2,442 to 6,487 s each on 16 vCPUs (AMD EPYC).", "r²SCAN response to a field in VASP (again, by damped steps, as the Born charges had missed their sum rule), 3 runs (99 to 100 atoms): 1,893 to 5,997 s each on 16 vCPUs (AMD EPYC, Intel Xeon).", "r²SCAN+rVV10 force constants in VASP, 4 runs (96 to 100 atoms): 515 to 1,089 s each on 16 vCPUs (AMD EPYC).", "r²SCAN+rVV10 elastic constants in VASP, 6 runs (96 to 100 atoms): 871 to 1,275 s each on 16 vCPUs (AMD EPYC, Intel Xeon).", "HSE06 levels in VASP, 4 runs (96 to 100 atoms): 202 to 376 s each on 16 vCPUs (AMD EPYC, Intel Xeon).", "r²SCAN optical spectrum in VASP, 4 runs (96 to 100 atoms): 651 to 1,200 s each on 16 vCPUs (AMD EPYC)."]}